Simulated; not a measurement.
{"formula": "TmTe", "space_group": "Fm-3m", "property": "relaxed structure and ground state", "method": {"name": "PBEsol", "program": "dft", "in_general": "The crystal is relaxed with density functional theory in a plane-wave PAW code, using PBEsol, a GGA functional, with spin. DFT starts from a learned potential's guess (PET-MAD or PET-OMat) where that lies near the starting structure, and from the starting structure too where the guess goes far. A few collinear magnetic orders are tried wherever a moment survives, and the relaxation keeps the starting symmetry unless such an order lowers it. All this is at 0 K, for perfectly ordered crystals, without zero-point energy, spin–orbit coupling, a Hubbard U or long-range dispersion forces.", "caveats": ["The formation energy may be measured from another state of elemental Tm than the real one, which is trivalent (Temmerman et al., arXiv:cond-mat/0610263). With 4f in the valence, our tests mostly made that metal partly or wholly divalent.", "The ground state's runs didn't search the filling of the open d or f shell, so a state of lower energy, perhaps with a gap, may have been missed.", "Its ground states have the 4f electrons of Tm in the valence, without multiplets, so a moment is a spin moment alone. The real Tm²⁺ ion also has a larger orbital moment."]}, "notes": ["The formation energy may be measured from another state of elemental Tm than the real one, which is trivalent (Temmerman et al., arXiv:cond-mat/0610263). With 4f in the valence, our tests mostly made that metal partly or wholly divalent."], "values": {"volume_Å3_per_atom": 29.08, "density_g_per_cm3": 8.47, "formation_energy_eV_per_atom": -1.562, "band_gap_eV": 0.0, "magnetic_order": "ferromagnetic", "net_spin_moment_μB_per_formula_unit": 1.11, "largest_atomic_spin_moment_μB": 1.16}, "structure": {"cell": {"a": 6.15}, "sites": [["Tm", "4a", 0, 0, 0], ["Te", "4b", 0.5, 0.5, 0.5]], "relaxed_in": "PBEsol", "starting_structure": "a measured one from the Crystallography Open Database", "before_relaxation": {"space_group": "Fm-3m", "cell": {"a": 6.338}, "sites": [["Tm", "4a", 0, 0, 0], ["Te", "4b", 0.5, 0.5, 0.5]]}}, "measured": ["Measured at an unlisted temperature: a = 6.338 Å (Abdusalyamova et al., Journal of Alloys and Compounds 205, 107, 1994; COD 1539394). The relaxed volume is 8.6% smaller."], "notes_on_the_results": {"notes": ["Relaxed TmTe: space group Fm-3m, 2 atoms in the primitive cell, 29.08 Å³ per atom, 8.47 g/cm³", "Neighbours: Tm has 6 Te at 3.08 Å [TmTe₆ octahedron]. Te has 6 Tm at 3.08 Å.", "DFT ends in this structure both from the starting structure and from a learned potential's guess.", "Formation energy: −1.562 eV per atom, from hcp Tm (space group P6_3/mmc, ferromagnetic in PBEsol) and trigonal Te (space group P3_121).", "Tm's 4f electrons are in the valence, without spin–orbit coupling or multiplets, so its moment is a spin moment alone. The real Tm²⁺ ion also has a larger orbital moment.", "Magnetism: ferromagnetic, with a net moment of 1.11 μB per formula unit (μ₀M = 0.223 T). The pairs that Te bridges at over 140° are Tm–Te–Tm at 6.15 Å (180°). The moments within atomic spheres, whose radii are about 0.4 of each atom's shortest bond and so grow with it, are Tm 1.16 μB.", "This is the lowest state found from 14 collinear starts. On the structure relaxed from parallel spins, rougher runs with fewer k-points give the states these energies in meV per Tm, by the share of Tm–Tm pairs that are opposed: parallel, 0; half at 4.35 Å and all at 6.15 Å, +4.8; 7/12 at 4.35 Å and half at 6.15 Å, +9.1; 2/3 at 4.35 Å and none at 6.15 Å, +11.2. With each relaxed and with the full k-points, the best other state lies 4.9 meV per Tm higher. The list leaves out further states, from +12.3 up.", "Band gap (PBEsol): none, so it is a metal. The density of states at the Fermi level, averaged over about 0.1 eV, is 6.39 per eV per atom. Its spin polarisation is 97%, in favour of the minority spin."]}, "run_times": {"this_calculation": ["The learned potential PET-OMat, first guess at the structure, which DFT may not use (2 atoms): 6 s on 4 vCPUs (AMD EPYC).", "PBEsol single point, 17 runs: from 2 s (2 atoms, 5×5×5 k-mesh, spin-polarised) to 9.9 min (8 atoms, 256 k-points, spin-polarised, light settings) on 4 vCPUs (Intel Xeon), summing to 17 min.", "PBEsol relaxation, 4 runs (2 atoms, spin-polarised): from 12 s (8×8×8 k-mesh, 4 steps) to 88 s (16×16×16 k-mesh, 4 steps) on 4 vCPUs (Intel Xeon), summing to 2.6 min.", "PBEsol relaxation (4 atoms, 2,048 k-points, spin-polarised, 4 steps): 4.2 min on 16 vCPUs (Intel Xeon).", "PBEsol relaxation, with its SCF unconverged (4 atoms, 2,048 k-points, spin-polarised): 2.4 min on 16 vCPUs (Intel Xeon).", "PBEsol single point with band energies (2 atoms, 16×16×16 k-mesh, bands at 132 k-points, spin-polarised): 29 s on 4 vCPUs (Intel Xeon).", "Together these used 3.1 vCPU-hours."]}}